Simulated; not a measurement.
{"material": "amorphous Hf₈₈Zr₁₂ oxide", "nominal_atomic_percent": {"Hf": 29.33, "O": 66.67, "Zr": 4.0}, "how_its_cells_were_made": "The learned potential PET-MAD-S 1.6 cooled 6 melts of about 99 atoms (starting temperature 4300 to 4500 K) at 95 to 290 K/ps, with its pressure corrected to DFT's, to 45% of their starting temperature, and then to 300 K in a few ps. VASP, in r²SCAN+rVV10 without spin, then relaxed each glass's atoms and volume at 0 K. Springs kept the hot anions from pairing. So fast a quench leaves more disorder than a real glass has, and the composition may really crystallise or unmix.", "cell": "Number 6 of 6. One cell's values scatter about the glass's.", "atoms_in_the_cell": {"Hf": 29, "O": 66, "Zr": 4}, "structure": {"method": "A learned potential's quench, last relaxed in r²SCAN+rVV10 by our DFT code.", "cubic_cell_side_angstrom": 10.646, "positions_angstrom": {"Hf": [[0.92, 2.0, 3.89], [4.18, 3.12, 3.17], [7.22, 4.94, 1.23], [9.6, 0.19, 9.38], [3.96, 2.64, 6.3], [8.81, 8.42, 7.03], [5.65, 6.09, 3.79], [10.04, 4.94, 5.85], [9.19, 7.38, 0.17], [3.13, 6.58, 2.26], [8.49, 8.0, 3.63], [7.3, 3.0, 4.2], [6.61, 8.89, 9.46], [3.55, 9.56, 3.89], [4.88, 6.39, 10.26], [10.41, 4.82, 2.65], [1.23, 3.06, 8.41], [0.43, 9.53, 2.66], [2.16, 8.63, 9.72], [1.93, 0.83, 0.76], [9.15, 1.94, 1.53], [4.0, 3.24, 10.38], [6.59, 5.68, 6.84], [3.04, 5.54, 7.18], [4.76, 8.28, 7.05], [9.27, 1.82, 6.68], [4.03, 0.49, 8.75], [1.63, 5.6, 10.32], [6.6, 10.49, 4.55]], "O": [[2.85, 2.33, 4.45], [10.12, 0.66, 2.9], [7.61, 1.25, 5.52], [5.72, 7.07, 5.53], [4.88, 2.39, 8.22], [8.73, 8.83, 9.28], [3.29, 10.29, 10.45], [9.19, 5.61, 1.04], [1.15, 9.54, 0.81], [2.92, 4.36, 9.01], [0.23, 1.35, 8.13], [7.94, 3.21, 0.27], [4.91, 9.72, 5.47], [9.48, 8.39, 1.83], [5.75, 10.23, 8.2], [4.95, 6.14, 8.04], [8.59, 3.75, 2.65], [5.43, 1.57, 10.54], [5.35, 2.33, 4.71], [10.21, 3.62, 7.36], [4.59, 4.53, 6.26], [5.74, 4.39, 10.27], [3.18, 7.32, 6.11], [7.23, 4.05, 7.79], [2.84, 1.11, 7.17], [1.27, 5.79, 1.77], [10.02, 6.24, 4.1], [8.3, 1.55, 8.52], [0.24, 8.35, 6.83], [3.39, 4.95, 0.68], [6.01, 3.92, 2.63], [6.86, 7.83, 7.66], [0.71, 9.79, 8.96], [2.06, 0.28, 2.84], [8.18, 0.42, 0.36], [4.97, 0.15, 3.04], [2.54, 1.91, 9.72], [3.14, 7.42, 0.48], [2.26, 3.64, 6.76], [7.79, 8.95, 5.38], [10.25, 8.76, 4.33], [8.96, 3.29, 5.25], [7.41, 1.45, 2.78], [8.7, 6.35, 6.58], [2.42, 6.76, 8.78], [0.46, 4.16, 9.86], [1.95, 8.09, 3.22], [7.12, 6.79, 10.37], [0.37, 2.89, 2.05], [2.07, 9.62, 5.29], [0.37, 7.25, 10.16], [3.76, 5.06, 3.54], [4.41, 7.81, 3.38], [9.38, 10.35, 7.21], [5.31, 6.24, 1.6], [3.05, 9.41, 7.93], [10.64, 1.25, 0.15], [6.05, 9.23, 0.63], [0.27, 1.18, 5.58], [3.36, 2.34, 1.52], [0.57, 3.95, 4.34], [1.12, 5.87, 6.29], [4.76, 8.16, 9.28], [7.45, 6.43, 2.91], [7.31, 9.49, 2.98], [6.81, 4.83, 4.98]], "Zr": [[6.3, 0.3, 1.41], [6.86, 2.77, 9.2], [1.13, 10.37, 7.0], [1.2, 7.62, 5.25]]}}, "density": {"method": "The volume that VASP's r²SCAN+rVV10 gave after the learned potential's quench.", "known_error": "It was 4% from the measured density (root mean square) in 45 oxide glasses and dense films.", "g_per_cm3": 9.08}, "thermal_conductivity": {"method": "Calculated by the harmonic theory of Allen and Feldman, in r²SCAN+rVV10 without spin, by our plane-wave PAW DFT code. That relaxed the cell's atoms again at its volume, to 0.003 eV/Å, and found its force constants by perturbation theory, at 500 eV and Γ. They were interpolated to 4×4×4 wavevectors, with the long-ranged forces of the Born charges. A mode's diffusivity sums its couplings to the others by the heat flux, and we gave that sum's delta function a Gaussian's standard deviation of 1.2 meV, which is four spacings of the lower half of the modes. The modes have Bose–Einstein statistics, and the structure is frozen at every temperature. Anharmonicity, the long free paths of sound waves, any electrons' heat and a film's interfaces are left out.", "known_error": "It usually reads low, and it failed its check on films. For about 55 bulk oxide glasses at room temperature, it gave a median 0.8 of the measured value, and 0.65 to 1.1 for eight in ten. About a quarter of those were measured as diffusivities, which we multiplied by our own heat capacities. For 19 oxide and nitride films the median was 0.8 too, but that range was 0.5 to 1.6, and it predicted the changes between one laboratory's films no better than assuming none. In–Zn and In–Ga–Zn oxides read 0.45 to 0.75, and no oxide of Hf or Zr could be checked. Other temperatures are nearly unchecked, and the cold values can be much lower still, as Si₃N₄'s was at 100 K.", "at_300_k_w_per_m_k": 0.858, "along_x_y_and_z_at_300_k_w_per_m_k": [0.85, 0.882, 0.842], "by_temperature_w_per_m_k": {"100 K": 0.411, "150 K": 0.574, "200 K": 0.699, "250 K": 0.792, "300 K": 0.858, "400 K": 0.941, "500 K": 0.987, "600 K": 1.02}}, "dielectric_response": {"method": "Perturbation theory in r²SCAN+rVV10 by our DFT code, on a shifted 2×2×2 mesh, with the ions' part from the harmonic modes at Γ. One soft mode can dominate that part in a cell.", "known_error": "These weren't themselves checked against measurements. In 356 oxide cells both constants were a median 2% above those of a method in VASP, whose static constant erred by about 25% against measured oxides. That one was 1.6 to 1.8 times too high for five of nine films with much La or Zr, and only 0.4 to 0.6 of the four highest measured constants, those of Nb₂O₅, SrTa₂O₆, LaLuO₃ and a bismuth borate.", "electronic_dielectric_constant": 4.47, "static_dielectric_constant": 19.2, "mean_born_charges_e": {"Hf": 4.99, "O": -2.51, "Zr": 5.19}}, "notes_on_the_results": {"remarks": ["2 of the 6 melts showed Bragg peaks at first, and ended amorphous only when cooled again, faster."]}, "run_times": ["r²SCAN+rVV10 relaxation, perturbation theory with a field and Allen–Feldman sums in our DFT code (99 atoms): 796 s on 16 vCPUs (AMD EPYC)."]}